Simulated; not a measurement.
{"formula": "BiScTe3", "space_group": "R3m", "property": "Seebeck coefficient against doping and temperature", "of": {"carriers": "electrons"}, "method": {"name": "Boltzmann equation at a constant relaxation time, on r²SCAN's bands with spin–orbit coupling and without rVV10", "program": "The DFT code and BoltzTraP2 26.3.1", "known_error": "In our tests on six undoped semimetals at 300 K, it had the wrong sign in four, and missed the measured coefficients by 9 to 177 μV/K. In later tests with the DFT code on ScAs and WSi₂, whose bands overlap by over 1 eV, it had the right signs, and missed their small coefficients by up to 7 μV/K. In our tests on 18 doped crystals with gaps under 1 eV in r²SCAN, it missed 76 measured coefficients by 24 μV/K in the median, and nine in ten by under 100. Our checks add no k-points between the lines that a note describes, so a value can occasionally be off by several times what they show, above all where many bands cross near an edge, as in a supercell."}, "notes": ["Each mass is that of one parabolic band with as many electrons and the same conductivity or Seebeck coefficient. Those are of the electrons alone, and count the undoped crystal's own among them.", "The values without an axis are for grains of all orientations side by side.", "While one sign of carrier conducts, the coefficient depends on how the relaxation time changes with energy, and not on its length. The second set of values has scattering in proportion to the density of states, which in doped crystals missed measurements by more, nearly always falling short, and sometimes had the wrong sign.", "Doping only moves the Fermi level in the static crystal's bands, which is crude at 10²¹ per cm³. Phonon drag and polarons are left out, and whether the crystal can be so doped or so heated isn't calculated.", "The remaining notes are on the crystal's structure and ground state.", "Without spin–orbit coupling, the gap in r²SCAN+rVV10 of a compound of Pb, Bi or Po can be far wider than the real one, as it is in PbTe and Bi₂Te₃.", "With spin–orbit coupling a gap in r²SCAN+rVV10 is usually too narrow, so it needn't be nearer the real one than the gap without."], "caution": "Some of these results are doubtful; see the notes after them.", "values": {"net_doping_per_cm3": [1e+18, 1e+19, 1e+20, 1e+21], "seebeck_coefficient_microvolt_per_K": {"300 K": [-31, -115, -68, null], "600 K": [6, -55, -109, null], "900 K": [26, -2, -119, -67]}, "seebeck_coefficient_with_scattering_by_density_of_states_microvolt_per_K": {"300 K": [17, null, -40, null], "600 K": [21, 7, -45, null], "900 K": [8, 3, -37, 40]}, "seebeck_coefficient_by_axis_microvolt_per_K": {"a": {"300 K": [-47, -120, -68, null], "600 K": [-14, -73, -109, null], "900 K": [7, -21, -120, -59]}, "c": {"300 K": [90, -53, null, null], "600 K": [147, 106, -114, null], "900 K": [155, 137, -98, -114]}}, "conductivity_over_relaxation_time_1e18_per_ohm_m_s": {"300 K": [0.69, 1.3, 5.7, null], "600 K": [1.8, 1.9, 5.7, null], "900 K": [3.4, 3.4, 5.8, 27]}, "conductivity_over_relaxation_time_by_axis_1e18_per_ohm_m_s": {"a": {"300 K": [0.92, 1.8, 8.2, null], "600 K": [2.3, 2.5, 8.1, null], "900 K": [4.4, 4.5, 8.1, 34]}, "c": {"300 K": [0.24, 0.26, null, null], "600 K": [0.68, 0.56, 0.81, null], "900 K": [1.3, 1.2, 1.1, 11]}}, "undoped_seebeck_coefficient_microvolt_per_K": {"300 K": -1, "600 K": 14, "900 K": 29}, "undoped_seebeck_coefficient_with_scattering_by_density_of_states_microvolt_per_K": {"300 K": 30, "600 K": 22, "900 K": 8}, "undoped_seebeck_coefficient_by_axis_microvolt_per_K": {"a": {"300 K": -18, "600 K": -7, "900 K": 10}, "c": {"300 K": 111, "600 K": 150, "900 K": 157}}, "undoped_conductivity_over_relaxation_time_1e18_per_ohm_m_s": {"300 K": 0.68, "600 K": 1.8, "900 K": 3.4}, "undoped_conductivity_over_relaxation_time_by_axis_1e18_per_ohm_m_s": {"a": {"300 K": 0.9, "600 K": 2.3, "900 K": 4.4}, "c": {"300 K": 0.26, "600 K": 0.7, "900 K": 1.3}}, "undoped_carriers_of_each_sign_per_cm3": {"300 K": 2.2e+18, "600 K": 1e+19, "900 K": 2.6e+19}, "fermi_level_above_the_conduction_band_bottom_eV": {"300 K": [-0.01, 0.03, 0.16, null], "600 K": [-0.02, 0.0, 0.15, null], "900 K": [-0.02, 0.0, 0.12, 0.49]}, "conductivity_mass_in_electron_masses": {"300 K": [0.2, 0.25, 0.5, null], "600 K": [0.36, 0.37, 0.5, null], "900 K": [0.47, 0.48, 0.55, 1.1]}, "seebeck_mass_in_electron_masses": {"300 K": [0.25, 0.27, 0.5, null], "600 K": [0.36, 0.37, 0.46, null], "900 K": [0.43, 0.43, 0.47, 0.76]}, "highest_power_factor_over_relaxation_time_1e10_W_per_m_K2_s": {"300 K": 2.6, "600 K": 6.9, "900 K": 12}, "doping_at_that_power_factor_per_cm3": {"300 K": 1e+20, "600 K": 1e+20, "900 K": 1e+21}, "seebeck_coefficient_at_that_power_factor_microvolt_per_K": {"300 K": -66, "600 K": -103, "900 K": -67}, "with_a_coefficient_of_at_least_100_microvolt_per_K": {"highest_power_factor_over_relaxation_time_1e10_W_per_m_K2_s": {"300 K": 2.0, "900 K": 11}, "doping_at_that_power_factor_per_cm3": {"300 K": 2e+19, "900 K": 2e+20}, "seebeck_coefficient_at_that_power_factor_microvolt_per_K": {"300 K": -101, "900 K": -100}}, "gap_of_these_bands_eV": 0.02}, "structure": {"cell": {"a": 4.248, "c": 30.965}, "sites": [["Bi", "3a", 0, 0, 0], ["Sc", "3a", 0, 0, 0.2038], ["Te", "3a", 0, 0, 0.3895], ["Te", "3a", 0, 0, 0.5946], ["Te", "3a", 0, 0, 0.8221]], "relaxed_in": "r²SCAN+rVV10", "starting_structure": "a calculated one, made by putting other elements into a structure from the Materials Project or the Crystallography Open Database and relaxing it with the learned potential PET-OMat"}, "ground_state": {"method": "r²SCAN+rVV10", "program": "dft", "energy_above_hull_meV_per_atom": 23, "magnetic_order": "none"}, "notes_on_the_results": {"notes": ["The undoped crystal's own electrons and holes change the coefficient by 10 μV/K or more up to 10¹⁹ per cm³ at 300 K, up to 10¹⁹ at 600 K and up to 10²⁰ at 900 K, and the second set's often at heavier doping and lower temperature too. Those values, of which some even have their sign reversed, hang on the gap, and on giving electrons and holes the same relaxation time. r²SCAN usually makes a gap too narrow. HSE06 gives these bands a gap of 0.02 eV.", "The bands have a gap of 0.02 eV, against a gap of 1.02 eV without spin–orbit coupling. A narrow gap or an overlap can change much with the method, and these results with it.", "Within 0.3 eV of their bottom, the conduction bands have minima at a point near k = (0.02, 0.02, 1.5) (one valley, in one spin–orbit branch). Here k is in the reciprocal axes of the conventional cell. Valleys with a barrier of under 15 meV between them count as one. Where the coupling parts the spins, a valley that is named for a point may lie beside it. Where two bands cross, the interpolation can make the crossing look like a valley.", "The sums count the calculated bands' states within 1.2 eV of the band edges, with BoltzTraP2's limit on the Fermi function's argument (fd._FD_XMAX) set to 60. For the second set, our script finds the mean squared velocity at each energy in bins of 0.005 meV, on up to eight randomly shifted k-meshes.", "BoltzTraP2 interpolated the bands from 882 k-points that symmetry leaves distinct, and misses further points near the edges by about 2 meV. The crystal's lattice planes lie up to 10.3 Å apart, so each k-point near a band edge was put on a line of 16 across the zone, at right angles to those planes. As a check, the sums were repeated with lines of half as many, and with a Fourier series that is smoother from one line to the next, and on a coarser mesh of the interpolated bands, each time with other random shifts. That changes the given tables of Seebeck coefficients and conductivities by 5% or less, with a coefficient's size taken as at least 86 μV/K and at most 500. Any that it changes by over 5%, or doesn't give, is null, as is an axis's coefficient wherever its conductivity is. So is any mass or power factor that rests on one, or itself changes by over 10%, or whose best doping isn't settled.", "The undoped values hang on the gap, and the coefficient above all on the assumption that electrons and holes have the same relaxation time. At 300 K the two sets disagree even in its sign, so the bands alone don't settle it.", "A Seebeck coefficient is also null where the Fermi level would lie over 0.5 eV beyond the gap, which wasn't calculated.", "The highest power factor is sought among the dopings of 10¹⁷ to 10²¹ per cm³ that give the coefficient the carriers' own sign, and leave the Fermi level within 0.5 eV of the gap. At 900 K it is still rising at one of those limits. At 300 and 900 K its coefficient is under 100 μV/K in size, so the carriers' own conduction of heat would leave a poor thermoelectric."]}, "run_times": {"this_property": ["r²SCAN single point, 2 runs (5 atoms): 5 s (64 k-points) and 17 s (338 k-points) on 4 vCPUs (Intel Xeon).", "r²SCAN single point with band energies, 4 runs (5 atoms, 64 k-points): from 5 s (bands at 19 k-points) to 8 s (bands at 49 k-points) on 4 vCPUs, summing to 26 s.", "r²SCAN+SOC single point with band energies, 4 runs (5 atoms, 64 k-points): from 12 s (bands at 42 k-points) to 19 s (bands at 80 k-points) on 16 vCPUs (AMD EPYC), summing to 61 s.", "r²SCAN+SOC single point with band energies, 3 runs (5 atoms, 64 k-points, bands at 223 k-points): 1.9 to 5.2 min each on 4 vCPUs (Intel Xeon), summing to 11 min.", "BoltzTraP2, band interpolation and Boltzmann transport, 4 runs (5 atoms, 10 bands): from 48 s to 1.8 min (both of those: 882 irreducible k-points) on 4 vCPUs (AMD EPYC), summing to 4.7 min.", "BoltzTraP2, band interpolation and search for valleys (5 atoms, 10 bands, 219 irreducible k-points): 13 s on 4 vCPUs (Intel Xeon).", "Together these used 83 vCPU-minutes."]}}